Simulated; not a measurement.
{"material": "amorphous La₄₉Hf₃₂Al₁₉ oxide", "family": "amorphous high-κ oxides", "design": {"base": "La", "second": "Al", "second_percent": 19, "third": "Hf", "third_percent": 32, "fourth": null, "fourth_percent": 0, "nitrogen": 0}, "nominal_atomic_percent": {"Al": 7.14, "Hf": 12.03, "La": 18.42, "O": 62.41}, "method": "The learned potential PET-MAD-S 1.6 cooled 6 melts of about 100 atoms (starting temperature 4300 to 4500 K) at 94 to 98 K/ps, with its pressure corrected to DFT's, to 45% of their starting temperature, and then to 300 K in a few ps. r²SCAN+rVV10 then relaxed each glass's atoms and volume at 0 K. Springs kept the hot anions from pairing. So fast a quench leaves more disorder than a real glass has, and the composition may really crystallise or unmix. VASP then calculated the cells in r²SCAN+rVV10 at one k-point, without spin. A cell counts as relaxed if no force is over 0.15 eV/Å. A learned potential proposes how the ions follow a strain or a field, and directions in which it slides are pinned. That can leave one cell's modulus a fifth too high. The moduli are Voigt's averages, an upper bound. Neighbours are counted within 1.32 times the cation's usual distance to its three nearest anions, and their means are over the cations. The mean bond length averages each kind of bond's median. The formation energy is from the elements' crystals and molecules, whose runs had their own cutoff and k-meshes, with no correction. The electrons' responses are plain r²SCAN's. The spectrum is of independent electrons on a finer mesh, with the empty bands raised by HSE06's shift. Tauc's line is fitted where α is 30,000 to 200,000 per cm, and no gap is given where it ends well below the cells' lowest transitions. The index is at 633 nm, from ε∞ in a finite field, with that spectrum's dispersion.", "check_against_measurements": {"summary": "Against measurements on dense films and bulk glasses of oxides and oxynitrides, this method's mean error, and its root-mean-square error in a change, were: density 1% low and 5% (45 cases); Young's modulus 18% low and 21% (29 cases); index 1% high and 3% (34 cases); dielectric constant κ 3% low and 37% (76 cases); Tauc gap 13% low and 23% (31 cases, and 1 with no value). Over amorphous materials of all sorts, they were 1% high and 2% for 50 bond lengths, and 1% high and 13% for 53 coordination numbers. No formation energy or thermal conductivity was compared.", "properties": {"density": {"bar": "met", "least_change_taken_as_resolved": "12%"}, "Young's modulus": {"bar": "missed, with an error in a change of 21% (23% among films), against a bar of 11% and 64% for predicting no change", "least_change_taken_as_resolved": "26%"}, "refractive index": {"bar": "missed, with an error in a change of 4.1% among films, against a bar of 3.5% and 19% for predicting no change", "least_change_taken_as_resolved": "7%"}, "dielectric constant κ": {"bar": "missed, with an error in a change of 37% (45% among films), against a bar of 15% and 90% for predicting no change", "least_change_taken_as_resolved": "57%"}, "Tauc gap": {"bar": "missed, with an error in a change of 23%, against a bar of 9% and 39% for predicting no change", "least_change_taken_as_resolved": "26%"}, "mean bond length": {"bar": "missed, with an error in a change of 2.7% among films, against a bar of 2% and 22% for predicting no change", "least_change_taken_as_resolved": "4%"}, "mean coordination number": {"bar": "missed, with an error in a change of 13% (15% among films), against a bar of 10% and 69% for predicting no change", "least_change_taken_as_resolved": "17%"}}}, "known_limit": "In the comparison with measurements, five of nine films with much La or Zr had a calculated κ of 1.6 to 1.8 times the measured one, though two of LaLuO₃ had a third too little. So a rise in κ that comes from adding either may not be real.", "density_g_per_cm3": {"mean": 6.697, "standard_error": 0.053, "cells": 6}, "youngs_modulus_gpa": {"mean": 98.669, "standard_error": 4.426, "cells": 6}, "refractive_index": {"mean": 1.997, "standard_error": 0.006, "cells": 4}, "static_dielectric_constant": {"mean": 20.72, "standard_error": 0.777, "cells": 4}, "tauc_gap_ev": {"mean": 5.489, "standard_error": 0.051, "cells": 4}, "mean_coordination": {"mean": 6.115, "standard_error": 0.063, "cells": 6}, "mean_bond_length_angstrom": {"mean": 2.276, "standard_error": 0.01, "cells": 6}, "formation_energy_ev_per_atom": {"mean": -3.653, "standard_error": 0.006, "cells": 6}, "reuss_lower_bound_on_youngs_modulus_gpa": 88.845, "neighbours": {"Al": {"O": {"number": 4.116, "median_distance_angstrom": 1.766}}, "Hf": {"O": {"number": 5.944, "median_distance_angstrom": 2.084}}, "La": {"O": {"number": 7.0, "median_distance_angstrom": 2.497}}, "O": {"Al": {"number": 0.472, "median_distance_angstrom": 1.766}, "Hf": {"number": 1.141, "median_distance_angstrom": 2.084}, "La": {"number": 2.072, "median_distance_angstrom": 2.497}}}, "spectrum": {"note": "Near and below the gap it includes the defect states that so fast a quench leaves.", "photon_energy_ev": [4.5, 5.0, 5.5, 6.0, 6.5, 7.0, 7.5, 8.0, 8.5], "epsilon_2": [0.0, 0.0, 0.049, 0.373, 1.35, 3.044, 4.103, 4.327, 4.434]}, "notes_on_the_results": {"remarks": ["HSE06's highest filled and lowest empty levels at Γ, which may be a defect's, lie 5.12, 5.27, 5.10, 5.10 eV apart in the cells. It puts the six levels on each side of the gap 1.15 eV further apart, on average, than r²SCAN does.", "Tauc's line is fitted to the cells' mean r²SCAN spectrum of independent electrons, raised by that much, where α is 30,000 to 200,000 cm⁻¹. α first reaches 10,000 cm⁻¹ at 5.65 eV and 100,000 cm⁻¹ at 6.30 eV.", "The cells' own indices are 2.013, 1.983, 1.996, 1.997, and those cells' mean density is 6.693 g/cm³."]}, "run_times": ["melt and quench on the learned potential PET-MAD-S 1.6 (with VASP's single points, to correct its pressure), 6 runs (96 to 101 atoms): 6,545 to 8,875 s each on 4 vCPUs (AMD EPYC).", "r²SCAN+rVV10 relaxation in VASP, 6 runs (96 to 101 atoms): 510 to 2,033 s each on 16 vCPUs (AMD EPYC, Intel Xeon).", "r²SCAN response to a field in VASP, 4 runs (101 atoms): 1,564 to 4,032 s each on 16 vCPUs (AMD EPYC, Intel Xeon).", "r²SCAN+rVV10 force constants in VASP, 4 runs (101 atoms): 1,406 to 2,608 s each on 16 vCPUs (AMD EPYC, Intel Xeon).", "r²SCAN+rVV10 elastic constants in VASP, 6 runs (96 to 101 atoms): 2,018 to 4,802 s each on 16 vCPUs (AMD EPYC).", "HSE06 levels in VASP, 4 runs (101 atoms): 333 to 442 s each on 16 vCPUs (AMD EPYC, Intel Xeon).", "r²SCAN optical spectrum in VASP, 4 runs (101 atoms): 1,280 to 1,526 s each on 16 vCPUs (AMD EPYC)."]}